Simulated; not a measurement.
{"formula": "Cu2MgSiTe3S", "space_group": "Cm", "property": "point defect", "of": {"defect": "Li on Mg's site"}, "method": {"name": "r²SCAN+rVV10 supercell at one k-point, searched from several starting structures in PBEsol, corrected for its size, and set against HSE06's band edges", "program": "VASP 6.6.1, with our DFT code for the band edges and the permittivity, and pydefect 0.10.1 for the correction", "known_error": "Twenty-four acceptors' levels were 0.26 eV from measured ones on average, and mostly too deep; formation energies were 0.5 eV off for Schottky and Frenkel pairs, nearly all in halides, and a like calculation of neutral oxygen vacancies was 0.8 eV off."}, "notes": ["Charges from +1 to −1 were calculated, in a supercell of 48 atoms whose images lie 10.9 Å apart. There, at one mean-value k-point, away from Γ, VASP relaxed eight defect structures with PBEsol, and then, with r²SCAN+rVV10, the best at each charge that the defect held. A relaxation stops, often at its first step in the second functional, once it is predicted to gain under 4 meV more in the first or 8 meV in the second, and that gain is counted. One that runs out of steps may have up to 50 meV left. The size correction (after Kumagai and Oba) uses a static permittivity of 9.8 to 10.7 by axis.", "Only the nearest neighbours are listed, so longer bonds may be left out.", "The remaining notes are on the crystal's structure and ground state.", "r²SCAN+rVV10 puts Cu's and Ag's filled d levels too high, so such a compound's gap is typically 0.6 to 1.1 eV too narrow, and can close."], "caution": "Some of these results are doubtful; see the notes after them.", "values": {"host_band_gap_eV": 1.72, "stable_charges": [0, -1], "transition_levels": [{"charges": "0/-1", "above_valence_band_eV": 0.06, "below_conduction_band_eV": 1.66, "kind": "shallow acceptor"}], "formation_energy_with_fermi_level_at_valence_band_top_eV": {"0": 0.38, "-1": 0.43}, "formation_energy_with_fermi_level_in_mid_gap_eV": -0.43, "growth_for_these_energies": {"favours_the_defect": "most", "chemical_potentials_from_elements_at_0_K_eV": {"Li": -1.77, "Mg": -2.12}, "in_equilibrium_with": ["the phases into which the crystal would decompose, in its place", "solid Cu₄Si from our own calculations", "solid MgS from the Materials Project", "solid Si₂Te₃ from our own calculations", "solid Cu₃SiTe₄ from Alexandria", "solid LiSiTe₂ (structure by analogy)", "solid Mg₂SiS₄ from the Materials Project"]}}, "structure": {"cell": {"a": 8.384, "b": 8.391, "c": 6.968, "beta": 125.8}, "sites": [["Cu", "4b", 0, 0.225, 0], ["Mg", "2a", 0.4545, 0, 0.4455], ["Si", "2a", 0.0048, 0, 0.4664], ["Te", "2a", 0.6314, 0, 0.2041], ["Te", "4b", 0.1253, 0.2365, 0.7413], ["S", "2a", 0.0916, 0, 0.2256]], "relaxed_in": "r²SCAN+rVV10", "starting_structure": "a calculated one from the Open Quantum Materials Database"}, "ground_state": {"method": "r²SCAN+rVV10", "program": "our DFT code", "energy_above_hull_meV_per_atom": 87, "magnetic_order": "none"}, "notes_on_the_results": {"notes": ["Aligned by the mean electrostatic potential, HSE06's valence-band top lies 0.47 eV below r²SCAN+rVV10's, and its conduction-band bottom 0.07 eV above r²SCAN+rVV10's, whose gap is 1.18 eV with the supercell's settings. These values leave out spin–orbit coupling, which narrows the ground state's gap by 0.08 eV. Unless it is said below, a deep level stays put while those edges move, so its depth changes by that edge's shift.", "The level (0/−1) is shallow: no deeper state of its hole was found by a search that began in PBEsol, and a hydrogen-like model with a calculated band mass of 0.46 free-electron masses binds it by roughly 0.058 eV.", "At a charge of −1, it has 1 S at 2.42 Å and 3 Te at 2.72 to 2.79 Å, where Mg had 1 S at 2.48 Å and 3 Te at 2.78 to 2.82 Å.", "These energies put the crystal 87 meV per atom above its competing phases of other formulas, so it is taken as level with them, which narrows the chemical potentials' range or fixes them.", "With the Fermi level less than 1.29 eV below the conduction-band bottom its energy is below zero, so it would form until it had pushed the Fermi level back. No growth is in equilibrium with so unstable a crystal. Its own atoms' chemical potentials are on average 0.09 eV higher than those that are used, and one element's may be many times that, which would shift the formation energies, but not the levels."]}, "run_times": {"this_property": ["Our DFT code, r²SCAN single point, 2 runs (8 atoms): 10 s (60 k-points) and 24 s (200 k-points) on 4 vCPUs (AMD EPYC).", "Our DFT code, r²SCAN single point with band energies, 2 runs (8 atoms, 60 k-points): 10 s (bands at 21 k-points) and 30 s (bands at 106 k-points) on 4 vCPUs (AMD EPYC).", "Our DFT code, HSE06 single point with band energies (8 atoms, 75 k-points, bands at 5 k-points): 2.0 min on 16 vCPUs (AMD EPYC).", "Our DFT code, r²SCAN single point with band energies (8 atoms, 100 k-points, bands at 4 k-points): 13 s on 4 vCPUs (AMD EPYC).", "Our DFT code, r²SCAN DFPT Γ-point phonons, permittivity and Born charges with their ground state (8 atoms, 120 k-points, further k-points of its own for the field's response): 71 s on 16 vCPUs (AMD EPYC).", "pydefect, finite-size charge corrections, 7 runs: 2 to 3 s each on 4 vCPUs (AMD EPYC), summing to 16 s.", "Its runs, timed or not, include those on the perfect crystal, and any on an element, but not those behind its hull of competing phases."]}}